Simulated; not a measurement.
{"formula": "CoB4O7", "space_group": "Cmcm", "property": "quasiparticle band gap", "method": {"name": "G₀W₀ from r²SCAN, without phonons or spin–orbit coupling, but for the values that name the coupling", "program": "VASP 6.6.1", "known_error": "In our tests on 16 magnetic insulators of 3d metals, G₀W₀ from r²SCAN missed the measured gap, mostly an optical one, by 0.35 eV on average and by 1.1 at worst, and was usually too narrow."}, "notes": ["The d orbitals of Co are filled as in the ground state, but neither r²SCAN nor G₀W₀ has a U.", "Whether the gap is direct is judged in the zone of the magnetic cell, which is twice as large as the crystal's primitive cell and folds its bands.", "Excitations within a partly filled d shell can absorb light far below this gap.", "VASP gives the quasiparticle levels, in the ground state's magnetic order, and our own scripts extrapolate them in k-points and basis and interpolate them between k-points.", "The remaining notes are on the crystal's structure and ground state.", "A real form can lie above another if it is made at high pressure or temperature. DFT can also misrank two forms, as r²SCAN puts rutile above anatase, and hcp Co above bcc.", "r²SCAN+U can choose the wrong magnetic order, or give one to a crystal that really has none."], "caution": "Some of these results are doubtful; see the notes after them.", "values": {"band_gap_eV": 5.37, "gap_type": "indirect, but nearly direct", "least_direct_gap_eV": 5.4, "numerical_error_eV": 0.19, "band_gap_with_spin_orbit_eV": 5.36, "band_gap_in_r²SCAN_eV": 2.1, "quasiparticle_weight_at_valence_top": 0.74, "quasiparticle_weight_at_conduction_bottom": 0.74}, "structure": {"cell": {"a": 10.859, "b": 6.474, "c": 5.174}, "sites": [["Co", "4c", 0, 0.2421, 0.25], ["B", "8e", 0.2966, 0, 0], ["B", "8g", 0.1172, 0.808, 0.25], ["O", "4c", 0, 0.9208, 0.25], ["O", "8g", 0.22, 0.9756, 0.25], ["O", "16h", 0.1287, 0.3172, 0.5225]], "relaxed_in": "r²SCAN+U (U = 2.3 eV on Co)", "starting_structure": "a calculated one from the Materials Project"}, "ground_state": {"method": "r²SCAN+U", "program": "our DFT code", "energy_above_hull_meV_per_atom": 24, "band_gap_eV": 3.97, "magnetic_order": "antiferromagnetic"}, "notes_on_the_results": {"notes": ["Other k-points, in another valley or along a flat band, lie so near an edge in energy that whether the gap is direct is too close to tell.", "By their charge within the atoms' spheres, the states at the top are 81% Co d, and those at the bottom 85% Co d. In these runs r²SCAN's own gap is 2.10 eV. The electrons' permittivity ε∞, in the RPA on r²SCAN's orbitals, is 3.1 on the finest mesh. The quasiparticles' weights Z are 0.74 at the top and 0.74 at the bottom.", "Convergence: meshes of 3, 8 and 12 k-points, with the screening and the empty bands cut off at 100 eV, put the two edge states 5.97 eV apart. Extrapolating the mesh changes that by +0.01 eV, and extrapolating the basis by −0.61 eV. These steps are numerical, and only their sum is G₀W₀'s gap. The basis's effect was found on a coarse mesh, in the chemical cell with parallel spins, with cutoffs of up to 320 eV, and carried to these states by a fit on their orbitals. The gap's numerical error is about ±0.19 eV, mostly from the basis.", "With spin–orbit coupling and the spins along c, the gap is 5.36 eV. The shifts are those of like states in self-consistent r²SCAN+U, at the edges' k-points and others near them in energy. That run has a U of 4 eV, starts from the collinear filling of the d orbitals, and tries no other.", "The remaining notes are on the crystal's structure and ground state.", "The crystal lies 24 meV per atom above another structure of this formula, one from the Materials Project in space group Pbca."]}, "run_times": {"this_property": ["Our DFT code, r²SCAN+U single point with band energies (48 atoms, 128 k-points, bands at 3 k-points, spin-polarised): 59 s on 16 vCPUs (Intel Xeon)."]}}